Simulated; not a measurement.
{"formula": "TlF", "space_group": "Pbcm", "property": "large polarons", "method": {"name": "r²SCAN+rVV10, by Fröhlich's model and Feynman's solution of it, from the band masses, the Born charges and the vibrations at Γ, with the response to a field in r²SCAN", "program": "dft", "known_error": "In our tests on six simple semiconductors and halides, the electrons' coupling lay within 20% of the value that follows from measurements in five (listed by Devreese, arXiv:cond-mat/0004497) and was half of it in CuCl (whose measured phonon we took from memory), and holes, edges of d or f bands and compounds of Pb, Bi or Po weren't tested."}, "notes": ["Spin–orbit coupling is left out. Where an edge is made of the levels of Tl, other than s levels, it can change that carrier's mass severalfold, and the other values change with the mass.", "Masses are in electron masses, at the polar phonons' energy from each band edge, and α is the Fröhlich coupling. The model leaves out short-range forces, which can trap a carrier whatever its α.", "Here k is in the reciprocal vectors of the cell that is given.", "The remaining notes are on the crystal's structure and ground state.", "Without spin–orbit coupling, the gap in r²SCAN+rVV10 of a halide of Tl or Pb is typically about 10% too narrow.", "With spin–orbit coupling a gap in r²SCAN+rVV10 is usually too narrow, so it needn't be nearer the real one than the gap without."], "structure": {"cell": {"a": 6.051, "b": 5.384, "c": 5.022}, "sites": [["Tl", "4d", 0.2384, 0.0132, 0.25], ["F", "4d", 0.3637, 0.5689, 0.25]], "relaxed_in": "r²SCAN+rVV10", "starting_structure": "a measured one from the Crystallography Open Database"}, "values": {"electron_frohlich_coupling": 2.25, "electron_polaron_binding_meV": 72, "electron_polaron_mass_m_e": 0.59, "hole_frohlich_coupling": 5.9, "hole_polaron_binding_meV": null, "hole_polaron_mass_m_e": null, "mean_longitudinal_polar_phonon_meV": 31}, "ground_state": {"method": "r²SCAN+rVV10", "program": "dft", "energy_above_hull_meV_per_atom": 0, "magnetic_order": "none"}, "notes_on_the_results": {"notes": ["ε∞ is 4.45 and ε₀ is 20.0, and 1/ε∞ − 1/ε₀, as a mean over directions, is 0.171. The longitudinal polar modes that screen most lie between 21 and 41 meV.", "Electrons, at a point near k = (0.5, 0.43, 0.4): the conductivity mass is 0.36, and α uses ⟨√m⟩² = 0.38. Summed over the polar modes, α is 2.25, and with a mean phonon of 31 meV the length √(ħ/2mω) is 17.9 Å. The polaron is bound by 72.1 meV, and its mass is 0.59.", "Holes, at the zone-boundary point k = (0, 0.5, 0): the conductivity mass is 2.4, and α uses ⟨√m⟩² = 2.6, over 2 bands. Summed over the polar modes, α is 5.90, and with a mean phonon of 31 meV the length √(ħ/2mω) is 6.8 Å. The polaron is bound by 204 meV, and its mass is 23. The bands' mixing, which is left out, would make the polaron heavier. By direction and band, the masses run from about 1.3 to 6.6 or more, so one mass stands for them only roughly. The polaron's binding and mass count as no value, since so strongly coupled a carrier may well trap itself and hop, which a large polaron's model doesn't describe. Another valley at a point near k = (0.5, 0.07, 0), 0.13 eV further from the gap, is left out.", "The remaining notes are on the crystal's structure and ground state.", "Its volume ends 6% smaller than in the measured structure from which it began. The calculation leaves out thermal and zero-point expansion."]}, "run_times": {"this_property": ["r²SCAN+rVV10 finite-difference Γ-point phonons with their ground state (8 atoms, 54 k-points): 16 s on 16 vCPUs (AMD EPYC).", "r²SCAN DFPT permittivity and Born charges with their ground state (8 atoms, 54 k-points, further k-points of its own for the field's response): 27 s on 4 vCPUs (AMD EPYC).", "r²SCAN+rVV10 single point with band energies (8 atoms, 54 k-points, bands at 204 k-points): 5 s on 16 vCPUs (AMD EPYC).", "r²SCAN+rVV10 single point with band energies, 5 runs (8 atoms, 54 k-points): from 6 s (bands at 1 k-point) to 9 s (bands at 56 k-points) on 4 vCPUs (AMD EPYC), summing to 36 s.", "Together these used 9.8 vCPU-minutes."]}}